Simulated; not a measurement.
{"formula": "Cu2GeS3", "space_group": "Cc", "property": "doping limits", "method": {"name": "r²SCAN supercells of the charged native defects, at one k-point, corrected for their size, and set against HSE06's band edges", "program": "VASP 6.6.1, with our DFT code for the band edges and the permittivity, and pydefect 0.10.1 for the correction", "known_error": "Where two crystals' limits differed by 0.75 eV or more, the one with the lower value had reached the higher measured carrier density in 26 of 26 p-type pairs, mostly against three oxides, and 36 of 47 n-type ones, and in wide gaps the limits can be too hopeful by 0.7 eV or more."}, "notes": ["A limit is the Fermi level at which the first of these native defects costs nothing, and says nothing of whether a dopant dissolves or is shallow.", "The remaining notes are on the crystal's structure and ground state.", "r²SCAN puts Cu's and Ag's filled d levels too high, so such a compound's gap is typically 0.6 to 1.1 eV too narrow, and can close."], "structure": {"cell": {"a": 6.423, "b": 11.211, "c": 6.443, "beta": 109.05}, "sites": [["Cu", "4a", 0, 0.0848, 0], ["Cu", "4a", 0.0043, 0.2521, 0.4993], ["Ge", "4a", 0.02, 0.4126, 0.0186], ["S", "4a", 0.3796, 0.0824, 0.1328], ["S", "4a", 0.3807, 0.2471, 0.6259], ["S", "4a", 0.384, 0.4155, 0.1243]], "relaxed_in": "r²SCAN", "starting_structure": "a calculated one from the Materials Project"}, "values": {"host_band_gap_eV": 1.19, "p_type_limit_above_valence_band_eV": -0.33, "n_type_limit_below_conduction_band_eV": 0.33, "growth_for_these_limits": "the only one that competing phases leave"}, "ground_state": {"method": "r²SCAN", "program": "our DFT code", "energy_above_hull_meV_per_atom": 9, "magnetic_order": "none"}, "notes_on_the_results": {"notes": ["The limits are from vacancies of Cu, Ge and S; interstitial Cu, Ge and S; the antisites S on Cu, S on Ge, Cu on S, Ge on Cu, Cu on Ge and Ge on S. Net charges are in brackets, with any spin. With its electrons paired, each is taken at its usual charges, or, if it has none, at growing charges of both signs, up to one that is too great for it, and beyond 4 only as far as its ions' full charges lead. Unpaired electrons are tried where one of those states has a level for them. A listed state needn't be the defect's stable one anywhere in the gap, and at a high charge may include carriers that the host traps beside it. The supercell has 48 atoms, and its images lie 9.8 Å apart. There, at one mean-value k-point, away from Γ, VASP relaxed 71 defect structures with PBEsol, and then, with r²SCAN, each defect's best at each charge that it held. A relaxation stops, often at its first step in the second functional, once it is predicted to gain under 4 meV more in the first or 8 meV in the second, and that gain is counted. One that runs out of steps may have up to 50 meV left. The size correction (after Kumagai and Oba) uses a static permittivity of 10.9 to 13.5 by axis, from our DFT code's perturbation theory with r²SCAN. That functional gives this crystal a direct gap of only 0.43 eV, so the permittivity is a rough one, from a coarse k-mesh that avoids the points of high symmetry.", "Aligned by the mean electrostatic potential, HSE06's valence-band top lies 0.62 eV below r²SCAN's, and its conduction-band bottom 0.12 eV above r²SCAN's, whose gap is 0.45 eV with the supercell's settings. The chemical potentials are bounded by the crystal's competing phases, calculated in our DFT code with r²SCAN at 0 K. Any lower form of its own formula is ignored. These energies put the crystal 9 meV per atom above its competing phases of other formulas, which is within the functional's error, so it is taken as level with them, which narrows the chemical potentials' range or fixes them.", "p-type limit: −0.33 eV, counted from the valence-band top into the gap, and so inside the band. Only with the Fermi level there would Ge on Cu (3+) cost nothing. This is with chemical potentials, counted from the elements at 0 K, of −0.35 eV for Cu, 0.00 eV for Ge and −0.60 eV for S, in equilibrium with elemental Ge, solid GeS₂ from the Materials Project and solid Cu₅Ge₂S₇ (structure by analogy). The limit depends on how stable solid Cu₅Ge₂S₇ really is, for which only a predicted structure was used.", "In that growth, with the Fermi level at the valence-band top, the formation energies, in the order in which the donors would pin it, are 1.00 eV for Ge on Cu (3+), 1.06 eV for Ge on Cu (2+, spin 1/2), 2.00 eV for interstitial Ge (2+), 1.02 eV for interstitial Cu (+), 1.13 eV for Ge on Cu (+), 1.73 eV for Cu on S (+), 2.57 eV for interstitial Ge (+, spin 1/2) and 3.08 eV for S on Cu (+). Ge on Cu (3+) has 4 S at 2.28 to 2.36 Å, where Cu had 4 S at 2.28 Å.", "n-type limit: 0.33 eV, counted from the conduction-band bottom into the gap. With the Fermi level there, the Cu vacancy (−) costs nothing. This is in the same growth. The limit depends on how stable solid Cu₅Ge₂S₇ really is, for which only a predicted structure was used.", "In that growth, with the Fermi level at the conduction-band bottom, the formation energies, in the order in which the acceptors would pin it, are −0.33 eV for the Cu vacancy (−), 0.23 eV for Cu on Ge (2−, spin 1/2), 0.67 eV for Cu on Ge (3−), 0.60 eV for Ge on S (2−), 0.90 eV for the S vacancy (2−), 1.63 eV for the Ge vacancy (3−, spin 1/2), 2.30 eV for the Ge vacancy (4−), 1.93 eV for Cu on S (3−), 0.86 eV for Cu on Ge (−, spin 1), 1.94 eV for the Ge vacancy (2−, spin 1), 2.88 eV for interstitial S (2−), 1.52 eV for Cu on S (−) and 2.69 eV for the Ge vacancy (−, spin 1/2). Where a defect costs more at a greater charge, by these energies it never takes that charge with the Fermi level in the gap. Around the Cu vacancy (−), its 4 nearest S (at first 2.28 to 2.31 Å away) move about 0.05 Å inwards.", "The S vacancy (2+), the S vacancy (+), interstitial Ge (4+), interstitial Ge (3+), S on Cu (3+), S on Cu (2+), S on Ge (2+), S on Ge (+), Cu on S (3+) and Cu on S (2+) are left out, since each doesn't hold that charge here, and takes electrons from the valence band or from distant atoms. Whether a defect holds a charge was tested only in PBEsol or r²SCAN, so a state that is left out might be held with the Fermi level between r²SCAN's band edge and HSE06's. The p-type limit lies beyond r²SCAN's own band edge, so such a state could pin the Fermi level sooner. A hole or an electron in a wide orbital that is made of a band's own states is taken to move with that band's edge from r²SCAN to HSE06. The formation energies above include that change, which is 0.62 eV for the Ge vacancy (2−, spin 1), 1.24 eV for the Ge vacancy (−, spin 1/2) and 0.62 eV for Cu on Ge (−, spin 1)."]}, "run_times": {"this_property": ["Our DFT code, r²SCAN single point (12 atoms, 36 k-points): 11 s on 4 vCPUs (AMD EPYC).", "Our DFT code, HSE06 single point with band energies (12 atoms, 80 k-points, bands at 3 k-points): 2.4 min on 16 vCPUs (AMD EPYC).", "Our DFT code, r²SCAN single point with band energies (12 atoms, 100 k-points, bands at 4 k-points): 19 s on 4 vCPUs (AMD EPYC).", "Our DFT code, r²SCAN DFPT permittivity and Born charges with their ground state (12 atoms, 36 k-points): 2.9 min on 16 vCPUs (AMD EPYC).", "Our DFT code, r²SCAN DFPT Γ-point phonons with their ground state (12 atoms, 36 k-points): 16 min on 16 vCPUs (AMD EPYC).", "pydefect, finite-size charge corrections, 94 runs: 2 to 4 s each on 4 vCPUs, summing to 4.0 min.", "Its runs, timed or not, include those on the perfect crystal, and any on an element, but not those behind its hull of competing phases."]}}